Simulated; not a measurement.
{"formula": "La3Re2O10", "space_group": "C2/m", "property": "electric field gradients and quadrupole couplings", "method": {"name": "r²SCAN", "program": "dft", "known_error": "In our tests on 74 crystals, none a known magnet or with a U, 83 quadrupole couplings lay typically 10% from the measured ones, but small ones can be far off, and in four salts with nearly degenerate d orbitals Fe's Mössbauer splittings were mostly 1.6 to 3 times too large."}, "notes": ["The gradients are for atoms at rest. Vzz is the tensor's principal value of largest size. A coupling is the size of eQVzz/h, for the isotope's tabulated quadrupole moment Q (Stone, IAEA, INDC(NDS)-0833, 2021). A site's number counts its element's sites in the structure's order. The gradients are calculated with harder PAW data than usual, which can change the gradients at elements other than Re by about a tenth.", "Spin–orbit coupling is left out, which can move the gradients at and beside Re. In our tests it moved some heavy elements' by next to nothing, and Bi's in Bi₂Se₃ by over half.", "The gradients are those of the magnetic state, whose order, uneven filling of the orbitals or slight distortion can give a site a gradient or an asymmetry that the structure's symmetry forbids. Where it makes a site's atoms differ, the largest is given. An NQR line leaves out the hyperfine field of that order, which would split it.", "The remaining notes are on the crystal's structure and ground state.", "r²SCAN can choose the wrong magnetic order, or give one to a crystal that really has none."], "caution": "Some of these results are doubtful; see the notes after them.", "structure": {"cell": {"a": 7.898, "b": 7.853, "c": 7.134, "beta": 115.21}, "sites": [["La", "2a", 0, 0, 0], ["La", "4h", 0, 0.2581, 0.5], ["Re", "4i", 0.3659, 0, 0.8257], ["O", "4i", 0.0963, 0, 0.7195], ["O", "4i", 0.3289, 0, 0.5294], ["O", "4i", 0.354, 0, 0.096], ["O", "8j", 0.1336, 0.2648, 0.2122]], "relaxed_in": "r²SCAN", "starting_structure": "a measured one from the Crystallography Open Database"}, "values": {"sites": {"La1": {"Vzz_1e21_V_per_m2": -10.5, "asymmetry": 0.98, "isotope": "139La", "quadrupole_coupling_size_MHz": 52.2, "highest_NQR_line_MHz": 10.0}, "La2": {"Vzz_1e21_V_per_m2": -21.5, "asymmetry": 0.47, "isotope": "139La", "quadrupole_coupling_size_MHz": 107, "highest_NQR_line_MHz": 22.4}, "Re": {"Vzz_1e21_V_per_m2": 15.8, "asymmetry": 0.15, "Vzz_axis": "at 84° to its shortest bond (to O)", "isotope": "187Re", "quadrupole_coupling_size_MHz": 739, "highest_NQR_line_MHz": 221}, "O1": {"Vzz_1e21_V_per_m2": -4.99, "asymmetry": 0.88, "isotope": "17O", "quadrupole_coupling_size_MHz": 3.09, "highest_NQR_line_MHz": 0.833}, "O2": {"Vzz_1e21_V_per_m2": 5.78, "asymmetry": 0.01, "isotope": "17O", "quadrupole_coupling_size_MHz": 3.58, "highest_NQR_line_MHz": 1.07}, "O3": {"Vzz_1e21_V_per_m2": -4.08, "asymmetry": 0.46, "isotope": "17O", "quadrupole_coupling_size_MHz": 2.52, "highest_NQR_line_MHz": 0.73}, "O4": {"Vzz_1e21_V_per_m2": 2.83, "asymmetry": 0.79, "isotope": "17O", "quadrupole_coupling_size_MHz": 1.75, "highest_NQR_line_MHz": 0.481}}}, "ground_state": {"method": "r²SCAN", "program": "dft", "energy_above_hull_meV_per_atom": 0, "magnetic_order": "antiferromagnetic"}, "notes_on_the_results": {"notes": ["By Löwdin's projections, Re's d orbitals hold 4.78 electrons, and dxy + dx²−y² − (dxz + dyz)/2 − dz² is +0.05, with z along the axis of Vzz. These counts move charge from anions to cations, so they compare only between sites with like neighbours, and to about 0.03 electron. A positive imbalance makes Vzz more positive, but uneven p orbitals, which aren't counted, often outweigh it.", "Where the asymmetry is near 1, Vzz's sign and axis say little.", "The remaining notes are on the crystal's structure and ground state.", "In r²SCAN, a gap as narrow as this crystal's is often half the real one, or less."]}, "run_times": {"this_property": ["r²SCAN single point with electric field gradients (30 atoms, 96 k-points, spin-polarised, 800 eV cutoff): 1.9 min on 16 vCPUs (AMD EPYC).", "r²SCAN single point (30 atoms, 96 k-points, spin-polarised): 41 s on 16 vCPUs (AMD EPYC).", "Together these used 41 vCPU-minutes."]}}